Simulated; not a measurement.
{"formula": "LiZrCoGe", "space_group": "F-43m", "property": "relaxed structure and formation energy", "method": {"name": "r²SCAN", "program": "dft", "known_error": "On alloys and other crystals with few anions or none in our tests, it missed measured formation enthalpies by 0.05 eV per atom and volumes by 1.5% on average. Its competing phases and elements may have used any of our builds. Put on one zero, their energies agreed within 0.13 meV per atom in nine of ten, but about one magnetic run in fifty ended in another state."}, "notes": ["A learned potential took the relaxation's first steps, and DFT finished it. No distortion of lower symmetry was looked for, except any that an order of spins or orbitals brings, so the crystal may be unstable against one.", "The hull is built from a list of measured and predicted phases of these elements, in the same method. Most of those were relaxed by a learned potential and then loosely by DFT, which in a few left the potential's cell as it was.", "In our tests the cohesive energies of 22 transition metals missed by 0.4 eV per atom on average, and a compound carries its elements' errors in proportion.", "Our list of phases has no other structure of this formula, so none was compared.", "r²SCAN puts the magnetic metals Cr, Fe and Co too low in energy beside many of their compounds, so one that has been made can seem unstable, most of all where that element is among its competing phases. In our tests, the formation energies of CoSb, Co₂P, Zr₂Co, HfCo₂, FeGe, FeSi and Cr₃Si lay about 0.1 to 0.2 eV per atom above measured ones, but those of Pt's alloys with Cr or Fe (CrPt₃, FePt, FePt₃ and Fe₃Pt) lay about as far below.", "In an intermetallic compound, boride, carbide or silicide of a transition metal, the gap in r²SCAN can be too wide as well as too narrow."], "values": {"formation_energy_eV_per_atom": -0.503, "energy_above_hull_meV_per_atom": 30, "cohesive_energy_eV_per_atom": 4.47, "band_gap_eV": 1.33, "gap_is_direct": false, "least_direct_gap_eV": 1.94, "density_g_per_cm3": 7.03, "volume_Å3_per_atom": 13.57, "magnetic_order": "none", "dimensions_of_bonding": 3, "is_polar": false, "nearest_neighbours_Å": {"Li–Ge": 2.6, "Li–Zr": 2.6, "Zr–Co": 2.6}, "neighbours": {"Li": "4 Zr at 2.60 Å, 4 Ge at 2.60 Å and 6 Co at 3.01 Å", "Zr": "4 Co at 2.60 Å, 4 Li at 2.60 Å and 6 Ge at 3.01 Å", "Co": "4 Zr at 2.60 Å, 4 Ge at 2.60 Å and 6 Li at 3.01 Å", "Ge": "4 Li at 2.60 Å, 4 Co at 2.60 Å and 6 Zr at 3.01 Å"}, "lowest_mixture_of_other_formulas": [{"formula": "ZrCoGe", "space_group": "Pnma", "share_of_atoms": 0.356, "formation_energy_eV_per_atom": -0.682, "structure_is_from": "the Materials Project"}, {"formula": "Li15Ge4", "space_group": "I-43d", "share_of_atoms": 0.317, "formation_energy_eV_per_atom": -0.357, "structure_is_from": "the Materials Project"}, {"formula": "Zr6Co23", "space_group": "Fm-3m", "share_of_atoms": 0.166, "formation_energy_eV_per_atom": -0.195, "structure_is_from": "the Materials Project"}, {"formula": "Zr3Ge2", "space_group": "P4/mbm", "share_of_atoms": 0.162, "formation_energy_eV_per_atom": -0.894, "structure_is_by_analogy": true}], "energy_above_that_mixture_meV_per_atom": 30}, "structure": {"cell": {"a": 6.01}, "sites": [["Li", "4a", 0, 0, 0], ["Zr", "4c", 0.25, 0.25, 0.25], ["Co", "4b", 0.5, 0.5, 0.5], ["Ge", "4d", 0.75, 0.75, 0.75]], "relaxed_in": "r²SCAN", "before_relaxation": {"source": "a calculated one from the Open Quantum Materials Database", "space_group": "F-43m", "cell": {"a": 6.052}, "sites": [["Li", "4a", 0, 0, 0], ["Zr", "4c", 0.25, 0.25, 0.25], ["Co", "4b", 0.5, 0.5, 0.5], ["Ge", "4d", 0.75, 0.75, 0.75]]}}, "notes_on_the_results": {"notes": ["The formation energy is relative to bcc Li, ω-Zr (lower in r²SCAN than its usual form), ferromagnetic fcc Co (lower in r²SCAN than its usual form) and diamond Ge.", "No moments survive from a start with parallel spins.", "The band gap is indirect, from L to a point near k = (0.67, 0, 0). The least direct gap lies at a point near k = (1, 0.33, 0). Here k is in the reciprocal axes of the conventional cell."]}, "run_times": {"relaxation_and_ground_state": ["The learned potential PET-OMat, first guess at the structure, which DFT may not use (4 atoms): 11 s on 4 vCPUs (AMD EPYC).", "r²SCAN single point, 2 runs (4 atoms): 4 s (6×6×6 k-mesh, spin-polarised) and 4 s (9×9×9 k-mesh) on 4 vCPUs (Intel Xeon).", "r²SCAN relaxation (4 atoms, 6×6×6 k-mesh, 4 steps): 7 s on 4 vCPUs (Intel Xeon).", "r²SCAN single point with band energies, 3 runs (4 atoms, 6×6×6 k-mesh): from 5 s (bands at 47 k-points) to 6 s (bands at 14 k-points) on 4 vCPUs (Intel Xeon), summing to 17 s.", "Together these used 2.9 vCPU-minutes."]}}